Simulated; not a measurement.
{"formula": "PbRu(PO4)2", "space_group": "C2/m", "property": "relaxed structure and formation energy", "method": {"name": "r²SCAN", "program": "dft", "known_error": "On oxides and halides in our tests, it missed measured formation enthalpies by 0.07 eV per atom and volumes by 1% on average. Its competing phases and elements may have used any of our builds. Put on one zero, their energies agreed within 0.13 meV per atom in nine of ten, but about one magnetic run in fifty ended in another state."}, "notes": ["A learned potential took the relaxation's first steps, and DFT finished it. No distortion of lower symmetry was looked for, except any that an order of spins or orbitals brings, so the crystal may be unstable against one.", "The values with spin–orbit coupling rest on a further run, with no atom moved and the spins started along c. All the others leave it out. In our tests on four compounds of Pb, formation energies lay 0.12 eV per atom below measured enthalpies on average without the coupling, and 0.03 below with it.", "The hull is built from a list of measured and predicted phases of these elements, in the same method. Most of those were relaxed by a learned potential and then loosely by DFT, which in a few left the potential's cell as it was.", "In our tests the cohesive energies of 22 transition metals missed by 0.4 eV per atom on average, and a compound carries its elements' errors in proportion.", "Without spin–orbit coupling, which lowers free atoms of Tl, Pb, Bi and Po, the cohesive energy is too high.", "A label such as O1 counts that element's sites, in the structure's order.", "Through its 6 O, Pb shares edges with 2 Ru, and corners with 6 P. Through its 6 O, Ru shares edges with 2 Pb, and corners with 6 P. Through its 4 O, P shares corners with 3 Pb and 3 Ru.", "The formation energy is relative to fcc Pb, hcp Ru, black P (measured enthalpies usually start from red P or else from white P, which lies higher) and O₂ molecules.", "Our list of phases has no other structure of this formula, so none was compared.", "Its gap is called direct or indirect in the zone of the magnetic cell, which is twice as large as the crystal's primitive cell and folds its bands.", "The magnetic orders were compared without spin–orbit coupling, which is strong on Ru, and can change which is lowest.", "r²SCAN can choose the wrong magnetic order, or give one to a crystal that really has none."], "caution": "Some of these results are doubtful; see the notes after them.", "values": {"formation_energy_eV_per_atom": -1.935, "energy_above_hull_meV_per_atom": 4, "cohesive_energy_eV_per_atom": 5.15, "band_gap_eV": 0.58, "gap_is_direct": false, "least_direct_gap_eV": 0.63, "density_g_per_cm3": 5.29, "volume_Å3_per_atom": 13.02, "magnetic_order": "antiferromagnetic", "kind_of_order_is_decided_in_this_method": true, "net_moment_μB_per_formula_unit": 0.0, "formation_energy_with_spin_orbit_eV_per_atom": -1.904, "band_gap_with_spin_orbit_eV": 0.56, "dimensions_of_bonding": 3, "is_polar": false, "nearest_neighbours_Å": {"P–O": 1.51, "Ru–O": 1.94, "Pb–O": 2.6}, "neighbours": {"Pb": "6 O (2 at 2.60 and 4 at 2.64 Å) [4 more O at 3.13 Å]", "Ru": "6 O (2 at 1.94 and 4 at 2.00 Å) [RuO₆ octahedron, angles 85 to 95°]", "P": "4 O (1 at 1.51, 1 at 1.54 and 2 at 1.56 Å)", "O1": "1 P at 1.54 Å and 1 Ru at 1.94 Å (P–O–Ru 138°)", "O2": "1 P at 1.51 Å and 1 Pb at 2.60 Å (P–O–Pb 132°)", "O3": "1 P at 1.56 Å, 1 Ru at 2.00 Å (P–O–Ru 132°) and 1 Pb at 2.64 Å"}, "shortest_distances_of_other_pairs_Å": {"Pb–Ru": 3.74}, "lowest_mixture_of_other_formulas": [{"formula": "PbP2O6", "space_group": "P2_1/c", "share_of_atoms": 0.75, "formation_energy_eV_per_atom": -2.188, "structure_is_from": "the Materials Project"}, {"formula": "RuO2", "space_group": "P4_2/mnm", "share_of_atoms": 0.25, "formation_energy_eV_per_atom": -1.193, "structure_is_from": "the Materials Project"}], "energy_above_that_mixture_meV_per_atom": 4}, "structure": {"cell": {"a": 8.007, "b": 5.231, "c": 7.479, "beta": 93.98}, "sites": [["Pb", "2a", 0, 0, 0], ["Ru", "2c", 0, 0, 0.5], ["P", "4i", 0.3682, 0, 0.7107], ["O", "4i", 0.2408, 0, 0.5472], ["O", "4i", 0.3025, 0, 0.8947], ["O", "8j", 0.02, 0.2573, 0.3046]], "relaxed_in": "r²SCAN", "before_relaxation": {"source": "a calculated one from the Open Quantum Materials Database", "space_group": "C2/m", "cell": {"a": 7.94, "b": 5.226, "c": 7.465, "beta": 94.1}, "sites": [["Pb", "2a", 0, 0, 0], ["Ru", "2c", 0, 0, 0.5], ["P", "4i", 0.3715, 0, 0.715], ["O", "4i", 0.2451, 0, 0.5473], ["O", "4i", 0.3063, 0, 0.901], ["O", "8j", 0.0147, 0.2562, 0.3004]]}}, "notes_on_the_results": {"notes": ["Spin–orbit coupling changes the gap by at most a third, and on average narrows the direct gaps by under a third of the least one, so the bands are taken not to be inverted by it.", "Without a U, the gap in r²SCAN of a compound with moments on an open d shell can be several times too narrow."]}, "run_times": {"relaxation_and_ground_state": ["The learned potential PET-MAD, first guess at the structure, which DFT may not use (12 atoms): 12 s on 4 vCPUs (AMD EPYC).", "r²SCAN single point, 3 runs (12 atoms): from 10 s (64 k-points, spin-polarised) to 23 s (128 k-points, spin-polarised, light settings) on 4 vCPUs (Intel Xeon), summing to 46 s.", "r²SCAN single point, 6 runs (spin-polarised): from 7 s to 19 s (both of those: 24 atoms, 64 k-points, light settings) on 16 vCPUs (Intel Xeon), summing to 76 s.", "r²SCAN relaxation, 3 runs (spin-polarised): from 13 s (12 atoms, 256 k-points, 2 steps) to 45 s (24 atoms, 128 k-points, 6 steps) on 16 vCPUs (Intel Xeon), summing to 76 s.", "r²SCAN single point with band energies, 3 runs (24 atoms, spin-polarised): from 17 s (48 k-points, bands at 14 k-points) to 1.8 min (128 k-points, bands at 215 k-points) on 16 vCPUs (Intel Xeon), summing to 2.8 min.", "r²SCAN+SOC single point with band energies, 2 runs (24 atoms, 48 k-points): 56 s (bands at 14 k-points) and 71 s (with a search for the band edges over many further k-points) on 16 vCPUs (Intel Xeon).", "Together these used 2.1 vCPU-hours."]}}